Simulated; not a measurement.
{"formula": "Zn2In3Ga4", "space_group": "C2/m", "property": "orbital make-up of the electronic states", "method": {"name": "r²SCAN, with Löwdin's projections of the states", "program": "our DFT code", "known_error": "In our tests on 61 crystals, our DFT code and VASP agreed within 0.05 eV on a centre and 1 point on a share nine times in ten, but another choice of orbitals often changes a share by 10 to 60% of itself, and typically moves a centre by 0.1 eV, or by 0.3 for an early metal's d and 0.7 for a metal's p."}, "notes": ["Our DFT code projects the states on free atoms' orbitals, made orthogonal by Löwdin's method, and our own script averages over energy, so counts and shares are approximate.", "A shell's centre is the mean energy of the middle 80% of its filled states, over all its element's atoms, and its marks are the means around their 10% and 90% points. Its count includes its share of the bonds, so a formally empty shell has one too.", "In our tests against measurement (in arXiv:1505.05245 and arXiv:2007.11150), r²SCAN put the d states of Zn and Cd 1.6 to 3.2 eV too high.", "Energies are from the Fermi level, and states are counted down to −17 eV. A shell may have gaps between its marks, so its centre is a mean and needn't be a level. Weight in a distant band can pull a mark far out, and the centre too.", "Densities of states are of both spins, and are converged to about 5%, except beside narrow peaks and in dips. Those at the Fermi level are averaged over about 0.1 eV, so beside a steep edge they take in its tail.", "The rest of the states lies in shells that aren't named, such as most elements' outer s, or in no orbital, as between the atoms. Most metals' empty p shells aren't projected on, so their neighbours' counts and shares take in part of that weight.", "These states are calculated without spin–orbit coupling, which would split In 5p."], "values": {"filled_shells": {"Zn 3d": {"electrons_per_atom": 9.9, "centre_eV": -7.75, "lower_mark_eV": -7.9, "upper_mark_eV": -7.5}, "In 5s": {"electrons_per_atom": 1.3, "centre_eV": -4.6, "lower_mark_eV": -8.8, "upper_mark_eV": -1.0}, "In 5p": {"electrons_per_atom": 1.8, "centre_eV": -3.9, "lower_mark_eV": -8.7, "upper_mark_eV": -0.7}, "Ga 4s": {"electrons_per_atom": 1.2, "centre_eV": -5.96, "lower_mark_eV": -9.6, "upper_mark_eV": -1.6}, "Ga 4p": {"electrons_per_atom": 2.2, "centre_eV": -3.61, "lower_mark_eV": -8.2, "upper_mark_eV": -0.6}}, "states_at_the_fermi_level_per_eV_per_atom": 0.37, "mean_states_per_eV_per_atom_in_ranges_from_the_fermi_level": {"−1.5 to 0 eV": 0.38, "−0.3 to 0 eV": 0.35, "0 to 0.3 eV": 0.39, "0 to 1.5 eV": 0.38}, "shares_at_the_fermi_level_percent": {"Ga 4p": 42, "In 5p": 24, "In 5s": 14, "Ga 4s": 10, "Zn 3d": 1, "the rest": 10}, "states_at_the_fermi_level_per_eV_per_atom_of_its_element": {"Zn 3d": 0.011, "In 5s": 0.15, "In 5p": 0.27, "Ga 4s": 0.079, "Ga 4p": 0.34}}, "structure": {"cell": {"a": 11.468, "b": 4.102, "c": 8.413, "beta": 110.43}, "sites": [["Zn", "4i", 0.3995, 0, 0.7388], ["In", "2a", 0, 0, 0], ["In", "4i", 0.3096, 0, 0.3798], ["Ga", "4i", 0.0104, 0, 0.66], ["Ga", "4i", 0.2462, 0, 0.9012]], "relaxed_in": "r²SCAN", "starting_structure": "a calculated one from the Alexandria database"}, "ground_state": {"method": "r²SCAN", "program": "our DFT code", "energy_above_hull_meV_per_atom": 83, "magnetic_order": "none"}, "notes_on_the_results": {"notes": ["Within 1.5 eV of the Fermi level the density of states, per eV and atom and averaged over about 0.1 eV, is highest (0.41) at +0.70 eV. Within 1.5 eV of the Fermi level it is lowest (0.33) at the upper end of that range."]}, "run_times": {"this_property": ["Our DFT code, r²SCAN single point with density of states (9 atoms, 405 k-points, 2,601-point k-mesh for the density of states): 50 s on 16 vCPUs (AMD EPYC)."]}}